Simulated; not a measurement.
{"formula": "MgNiCl4", "space_group": "Imma", "property": "band gap", "method": {"name": "HSE06, without phonons or spin–orbit coupling", "program": "dft", "known_error": "In our tests on 44 magnetic insulators of 3d metals, HSE06 missed the measured gap, mostly an edge of absorption, by 0.7 eV on average, and was usually too wide."}, "notes": ["Whether the gap is direct is judged in the zone of the magnetic cell, which is twice as large as the crystal's primitive cell and folds its bands.", "Excitations within a partly filled d shell can absorb light far below this gap.", "The remaining notes are on the crystal's structure and ground state.", "r²SCAN+U can choose the wrong magnetic order, or give one to a crystal that really has none."], "structure": {"cell": {"a": 7.053, "b": 7.267, "c": 10.096}, "sites": [["Mg", "4a", 0, 0, 0], ["Ni", "4c", 0.25, 0.25, 0.25], ["Cl", "8h", 0, 0.0208, 0.247], ["Cl", "8i", 0.2428, 0.25, 0.0095]], "relaxed_in": "r²SCAN+U (U = 2.4 eV on Ni)", "starting_structure": "a calculated one from the Alexandria database"}, "values": {"band_gap_eV": 4.41, "gap_type": "indirect", "least_direct_gap_eV": 4.52, "sizes_of_the_largest_moments_within_atomic_spheres_μB": {"Ni": 1.69}}, "ground_state": {"method": "r²SCAN+U", "program": "dft", "energy_above_hull_meV_per_atom": 8, "band_gap_eV": 3.37, "magnetic_order": "antiferromagnetic"}, "run_times": {"this_property": ["HSE06 single point with band energies (24 atoms, 18 k-points, bands at 9 k-points, spin-polarised): 44 s on 16 vCPUs (AMD EPYC)."]}}